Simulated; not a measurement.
{"formula": "MnRhTe", "space_group": "F-43m", "property": "magnetic ground state among collinear orders", "method": {"name": "r²SCAN", "program": "dft", "known_error": "On metals of V to Ni other than oxides and halides in our tests, it told rightly whether a magnet has a net moment or is an antiferromagnet in 82 of 96, made strong magnets' net moments 14% too large on average, and gave moments to 13 of 22 that have no magnetic order. Its competing phases and elements may have used any of our builds. Put on one zero, their energies agreed within 0.13 meV per atom in nine of ten, but about one magnetic run in fifty ended in another state."}, "notes": ["The moments are spins alone, and a site's is that within a sphere whose radius is about 0.4 of its atom's shortest bond.", "The values with spin–orbit coupling rest on a further run, with no atom moved and the spins started along c. All the others leave it out.", "The polarisation is averaged over about 0.1 eV.", "Moments that are too large can reverse the polarisation's sign, as they do in iron.", "In our tests r²SCAN made most magnetic metals' net moments too large, a few by over half. A weak moment can be several times too large, and even a large one may not be real.", "r²SCAN's large moments on Mn made several metals' volumes over 5% too large in our tests."], "caution": "Some of these results are doubtful; see the notes after them.", "structure": {"cell": {"a": 6.138}, "sites": [["Mn", "4a", 0, 0, 0], ["Rh", "4c", 0.25, 0.25, 0.25], ["Te", "4b", 0.5, 0.5, 0.5]], "relaxed_in": "r²SCAN", "starting_structure": "a calculated one from the Open Quantum Materials Database"}, "values": {"magnetic_order": "ferromagnetic", "kind_of_order_is_decided_in_this_method": true, "net_moment_μB_per_formula_unit": 4.12, "magnetisation_T": 0.83, "site_moments_μB": {"Mn": 4.06, "Te": -0.05}, "spin_polarisation_at_fermi_level_percent": 65, "with_spin_orbit": {"sizes_of_spin_moments_μB": {"Mn": 4.05}, "net_spin_moment_μB_per_formula_unit": 4.11}, "without_it_on_the_same_k_points": {"sizes_of_spin_moments_μB": {"Mn": 4.05}, "net_spin_moment_μB_per_formula_unit": 4.11}, "list_of_orders": [{"order": "parallel spins", "energy_meV_per_magnetic_atom": 0}, {"order": "spins opposed in 1/4 of the Mn–Mn pairs at 4.34 Å and half at 6.14 Å", "energy_meV_per_magnetic_atom": 27}, {"order": "spins opposed in 2/3 of the Mn–Mn pairs at 4.34 Å and 1/3 at 6.14 Å", "energy_meV_per_magnetic_atom": 75}, {"order": "spins opposed in 2/3 of the Mn–Mn pairs at 4.34 Å and none at 6.14 Å", "energy_meV_per_magnetic_atom": 79}, {"order": "spins opposed in half of the Mn–Mn pairs at 4.34 Å and all at 6.14 Å", "energy_meV_per_magnetic_atom": 81}]}, "ground_state": {"method": "r²SCAN", "program": "dft", "energy_above_hull_meV_per_atom": 31}, "notes_on_the_results": {"notes": ["By their coarse meshes of k-points, the list's energies can be several meV off.", "The pairs that Te bridges at over 140° are Mn–Te–Mn at 6.14 Å (180°).", "This is the lowest state found from five collinear starts. The list's distances and energies, per Mn, are from rougher runs with fewer k-points, on the structure relaxed from parallel spins. With the two compared states relaxed and with the full k-points, the best other state lies 21 meV per Mn higher. The best other state turns over less often than the simplest orders do, as with two layers up and two down, or unevenly, as with one spin in four. Against parallel spins, the lowest of the simplest lies at +74 meV per Mn with the full k-points."]}}